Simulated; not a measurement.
{"formula": "RhCuZn4", "space_group": "Cmcm", "property": "orbital make-up of the electronic states", "method": {"name": "r²SCAN, with Löwdin's projections of the states", "program": "our DFT code", "known_error": "In our tests on 61 crystals, our DFT code and VASP agreed within 0.05 eV on a centre and 1 point on a share nine times in ten, but another choice of orbitals often changes a share by 10 to 60% of itself, and typically moves a centre by 0.1 eV, or by 0.3 for an early metal's d and 0.7 for a metal's p."}, "notes": ["Our DFT code projects the states on free atoms' orbitals, made orthogonal by Löwdin's method, and our own script averages over energy, so counts and shares are approximate.", "A shell's centre is the mean energy of the middle 80% of its filled states, over all its element's atoms, and its marks are the means around their 10% and 90% points. Its count includes its share of the bonds, so a formally empty shell has one too.", "In our tests against measurement (in arXiv:1505.05245 and arXiv:2007.11150), r²SCAN put the d states of Zn and Cd 1.6 to 3.2 eV too high.", "Energies are from the Fermi level, and states are counted down to −12 eV, or −17 for Zn 3d. A shell may have gaps between its marks, so its centre is a mean and needn't be a level. Weight in a distant band can pull a mark far out, and the centre too.", "Densities of states are of both spins, and are converged to about 5%, except beside narrow peaks and in dips. Those at the Fermi level are averaged over about 0.1 eV, so beside a steep edge they take in its tail."], "caution": "Some of these results are doubtful; see the notes after them.", "values": {"filled_shells": {"Rh 4d": {"electrons_per_atom": 8.9, "centre_eV": -2.43, "lower_mark_eV": -5.0, "upper_mark_eV": -0.9}, "Cu 3d": {"electrons_per_atom": 9.8, "centre_eV": -3.38, "lower_mark_eV": -4.3, "upper_mark_eV": -2.3}, "Zn 3d": {"electrons_per_atom": 10.0, "centre_eV": -7.73, "lower_mark_eV": -8.4, "upper_mark_eV": -7.1}}, "states_at_the_fermi_level_per_eV_per_atom": 0.36, "mean_states_per_eV_per_atom_in_ranges_from_the_fermi_level": {"−1.5 to 0 eV": 0.4, "−0.3 to 0 eV": 0.38, "0 to 0.3 eV": 0.32, "0 to 1.5 eV": 0.27}, "shares_at_the_fermi_level_percent": {"Rh 4d": 29, "Cu 3d": 5, "Zn 3d": 2, "the rest": 64}, "states_at_the_fermi_level_per_eV_per_atom_of_its_element": {"Rh 4d": 0.62, "Cu 3d": 0.11, "Zn 3d": 0.009}}, "structure": {"cell": {"a": 3.783, "b": 11.225, "c": 7.479}, "sites": [["Rh", "4c", 0, 0.1601, 0.25], ["Cu", "4c", 0, 0.8385, 0.25], ["Zn", "4a", 0, 0, 0], ["Zn", "4c", 0, 0.4999, 0.25], ["Zn", "8f", 0, 0.3273, 0.5003]], "relaxed_in": "r²SCAN", "starting_structure": "a calculated one from the Alexandria database"}, "ground_state": {"method": "r²SCAN", "program": "our DFT code", "energy_above_hull_meV_per_atom": 59, "magnetic_order": "none"}, "notes_on_the_results": {"notes": ["Within 1.5 eV of the Fermi level the density of states, per eV and atom and averaged over about 0.1 eV, is highest (0.47) at −1.15 eV. Within 1.5 eV of the Fermi level it is lowest (0.24) at +1.25 eV.", "The rest of the states lies in shells that aren't named, such as most elements' outer s, or in no orbital, as between the atoms. At the Fermi level it is so large that the named shells are a poor description. Most metals' empty p shells aren't projected on, so their neighbours' counts and shares take in part of that weight."]}, "run_times": {"this_property": ["Our DFT code, r²SCAN single point with density of states (12 atoms, 500 k-points, 2,916-point k-mesh for the density of states): 32 s on 16 vCPUs (AMD EPYC)."]}}